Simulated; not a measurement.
{"material": "amorphous La₀.₆Ta₀.₄O₁.₉ on monolayer MoS₂", "family": "amorphous insulators on monolayer channels", "design": {"channel": "MoS2", "host": "La", "guest": "Ta", "share": 0.4, "nitrogen": 0}, "what": "one periodic stack of amorphous La₀.₆Ta₀.₄O₁.₉ and monolayer MoS₂, with two interfaces", "formula": "La22Mo12Ta14H8O72S24", "method": "A stack is periodic, with one perfect trigonal prismatic sheet of 12 formula units between the two faces of a film of the insulator. The film was melted and quenched alone by the learned potential PET-MAD, with every mass set to 25 u, and four hydrogens on each face, which extra anions balance (two H₂O in an oxide). Restraints kept it within 21 Å, the anions apart, and each hydrogen on an anion near its face. That potential, with D3's dispersion, laid the sheet on the film and set the stack's height. Then r²SCAN+rVV10 relaxed its atoms for up to about eight steps at Γ, and r²SCAN at one other k-point lined up the sheet and the film's middle by the potentials at their atoms. The insulator's edges are medians over 6 cells of the glass alone, which PET-MAD quenched and r²SCAN relaxed. They are from PBE0 with 1/ε∞ of exact exchange, in one snapshot of PET-MAD's zero-point and 300 K vibrations. The sheet is cut from the 2H crystal, as r²SCAN+rVV10 relaxes that. Its edges are the free sheet's in HSE06, each moved as spin–orbit coupling moves r²SCAN's. The code is our DFT code, but for the crystal, the spin–orbit shifts and the glass's ε∞, which are VASP's.", "check_against_measurements": {"summary": "This method failed its check, against 20 barriers for holes by photoemission on MoS₂ and WS₂ of one or more layers. A change of insulator was 1.31 eV off (root mean square), where 0.5 was allowed and predicting no change gives 1.28. The values were 1.0 eV off, and the worst, one each of TiO₂ and ZnO, 2.5 eV. Three changes of channel on silica were 0.95 eV off, against 0.57. Six conduction edges by internal photoemission were from 0.4 eV too low to 1.4 eV too high. These figures are from before hydrogen was tethered to the anions in the melt. The channel's gap, which the barrier for electrons subtracts, is unchecked, as are the density, the permittivity and the bonds.", "properties": {}}, "caveats": ["The barriers rest on the dipoles of the film's faces, which the potential and the assumed amount of hydrogen set, and the standard errors leave that out. The potential feels no long-range field, and nothing keeps a film unpolarised. So a stack's barriers are for the film's middle, between faces whose own can differ by 2 eV. An insulator that is grown on a sheet may meet it quite differently, and its screening of the sheet's gap isn't included.", "A stack has a gap if r²SCAN gives it over 0.3 eV at its one k-point. The others are averaged in, and the mean is unsound if they are the majority.", "By our own rule, a cell is partly crystallised if its cations' strongest Bragg peak is over half a perfect crystal's. Glassy ones have 0.15 to 0.4 of it, and some lie between.", "The hybrid's gaps of these glasses can miss those of real films by about 2 eV either way. Silica's is 9.9 eV against a measured 8.9 (Afanas'ev and Stesmans, 2000).", "The quick quench leaves defects in some films, such as molecules of water, or silicon with under four anions."], "this_stack": {"electron_barrier_ev": 2.81, "hole_barrier_ev": 0.974, "r2scan_gap_at_one_k_point_ev": 1.398}, "mean_of_all_stacks": {"electron_barrier_ev": 3.2, "hole_barrier_ev": 0.585, "percent_with_a_gap": 100.0}, "partly_crystallised": false, "strongest_bragg_peak_of_the_cations": 0.248, "closest_pair_across_without_hydrogen": {"atoms": "S–O", "angstrom": 2.7}, "hydrogens_on_no_anion": 0, "oxygens_with_two_or_more_hydrogens": 0, "quench_ps": 14.7, "structure_from_learned_potential": {"lattice_angstrom": [[11.0, 0.0, 0.0], [-5.5, 9.526, 0.0], [0.0, 0.0, 25.259]], "sites_fractional": [["Mo", 0.1658, 0.6719, 0.0647], ["S", 0.8304, 0.3377, 0.0018], ["S", 0.8308, 0.3408, 0.1237], ["Mo", 0.3309, 0.0053, 0.0659], ["S", 0.9984, 0.6724, 0.003], ["S", 0.9952, 0.6691, 0.124], ["Mo", 0.1637, 0.1725, 0.0653], ["S", 0.8303, 0.8388, 0.0025], ["S", 0.8307, 0.8417, 0.1253], ["Mo", 0.3303, 0.5048, 0.0657], ["S", 0.9989, 0.172, 0.0026], ["S", 0.9966, 0.1733, 0.1262], ["Mo", 0.4994, 0.8399, 0.0658], ["S", 0.1663, 0.5065, 0.0031], ["S", 0.1624, 0.5046, 0.1266], ["Mo", 0.4965, 0.3392, 0.0652], ["S", 0.1654, 0.0067, 0.004], ["S", 0.1625, 0.0056, 0.127], ["Mo", 0.664, 0.6723, 0.0648], ["S", 0.33, 0.3389, 0.0039], ["S", 0.3298, 0.3386, 0.1269], ["Mo", 0.8312, 0.0069, 0.0641], ["S", 0.4963, 0.6722, 0.0048], ["S", 0.4985, 0.6723, 0.1273], ["Mo", 0.664, 0.1712, 0.064], ["S", 0.3338, 0.8406, 0.0047], ["S", 0.3322, 0.8384, 0.1269], ["Mo", 0.8287, 0.5046, 0.0628], ["S", 0.4957, 0.1716, 0.0036], ["S", 0.4996, 0.1736, 0.1268], ["Mo", 0.9971, 0.8396, 0.0643], ["S", 0.6613, 0.5049, 0.0025], ["S", 0.6651, 0.506, 0.1262], ["Mo", 0.9982, 0.3386, 0.0639], ["S", 0.6634, 0.0043, 0.0029], ["S", 0.6667, 0.0081, 0.1264], ["O", 0.3758, 0.7649, 0.8777], ["La", 0.7222, 0.7241, 0.8306], ["O", 0.8247, 0.8139, 0.3279], ["O", 0.6332, 0.324, 0.4444], ["O", 0.9454, 0.3697, 0.4933], ["Ta", 0.1312, 0.4785, 0.463], ["O", 0.8623, 0.6471, 0.8799], ["O", 0.2362, 0.1944, 0.8308], ["Ta", 0.0375, 0.7542, 0.8539], ["La", 0.5134, 0.7548, 0.7046], ["O", 0.129, 0.126, 0.6145], ["O", 0.4959, 0.3533, 0.245], ["Ta", 0.2009, 0.1548, 0.5415], ["O", 0.8398, 0.2149, 0.7888], ["O", 0.6646, 0.5459, 0.3729], ["Ta", 0.758, 0.0188, 0.7818], ["O", 0.0662, 0.7843, 0.5216], ["O", 0.4646, 0.2012, 0.3479], ["O", 0.1491, 0.854, 0.3392], ["O", 0.6982, 0.9288, 0.646], ["O", 0.2084, 0.451, 0.8386], ["O", 0.3771, 0.3107, 0.5179], ["La", 0.5619, 0.2061, 0.5311], ["O", 0.9882, 0.5826, 0.6061], ["O", 0.3753, 0.3944, 0.3376], ["La", 0.0443, 0.3914, 0.7635], ["O", 0.7037, 0.1978, 0.3601], ["La", 0.2494, 0.7906, 0.5624], ["Ta", 0.5395, 0.1214, 0.408], ["O", 0.4568, 0.9349, 0.3796], ["Ta", 0.7422, 0.7406, 0.3994], ["O", 0.5897, 0.9698, 0.7498], ["O", 0.0862, 0.3203, 0.4176], ["O", 0.98, 0.0776, 0.7679], ["O", 0.3967, 0.3179, 0.6495], ["O", 0.3124, 0.0686, 0.5684], ["O", 0.8599, 0.7079, 0.2322], ["La", 0.164, 0.867, 0.4349], ["O", 0.0574, 0.637, 0.8071], ["O", 0.9853, 0.8831, 0.8247], ["O", 0.8995, 0.7346, 0.4303], ["La", 0.8478, 0.7434, 0.5262], ["O", 0.7717, 0.1569, 0.5616], ["La", 0.9979, 0.3698, 0.5868], ["O", 0.7495, 0.5202, 0.6857], ["O", 0.6286, 0.6544, 0.4645], ["La", 0.9836, 0.5326, 0.2488], ["Ta", 0.6551, 0.9598, 0.5784], ["O", 0.8909, 0.7679, 0.624], ["O", 0.6202, 0.0692, 0.466], ["O", 0.2192, 0.5834, 0.2769], ["Ta", 0.211, 0.3015, 0.6707], ["La", 0.9274, 0.9715, 0.6704], ["O", 0.3808, 0.106, 0.4458], ["O", 0.6434, 0.5062, 0.5654], ["O", 0.7523, 0.8532, 0.7437], ["O", 0.3064, 0.8441, 0.6842], ["O", 0.7952, 0.9325, 0.5407], ["O", 0.2153, 0.9191, 0.7884], ["O", 0.148, 0.7966, 0.232], ["La", 0.648, 0.5829, 0.2813], ["O", 0.2384, 0.4472, 0.6259], ["Ta", 0.1855, 0.764, 0.7415], ["Ta", 0.5947, 0.4567, 0.6351], ["O", 0.566, 0.9757, 0.2706], ["O", 0.9777, 0.4406, 0.3317], ["O", 0.3357, 0.5351, 0.4593], ["La", 0.3302, 0.8229, 0.2942], ["O", 0.1772, 0.8223, 0.9059], ["O", 0.3566, 0.0683, 0.257], ["O", 0.5425, 0.5959, 0.6461], ["O", 0.5045, 0.6291, 0.7837], ["O", 0.3027, 0.6892, 0.7696], ["O", 0.0514, 0.585, 0.7073], ["O", 0.0114, 0.2378, 0.6755], ["O", 0.1775, 0.1678, 0.2845], ["O", 0.5072, 0.7802, 0.5496], ["O", 0.5712, 0.7375, 0.3656], ["La", 0.465, 0.4043, 0.4259], ["O", 0.5005, 0.9965, 0.5923], ["La", 0.0411, 0.9168, 0.2805], ["La", 0.9017, 0.1285, 0.477], ["O", 0.5969, 0.2791, 0.624], ["Ta", 0.9333, 0.6471, 0.6633], ["O", 0.2023, 0.1105, 0.7145], ["O", 0.1163, 0.2744, 0.5337], ["O", 0.2462, 0.3901, 0.7346], ["O", 0.0369, 0.8082, 0.7109], ["O", 0.9224, 0.1351, 0.2889], ["O", 0.1892, 0.555, 0.5374], ["O", 0.1042, 0.6024, 0.4236], ["Ta", 0.3687, 0.2456, 0.2966], ["La", 0.4963, 0.7968, 0.448], ["La", 0.3939, 0.0907, 0.6548], ["O", 0.5011, 0.6075, 0.8827], ["O", 0.3228, 0.8287, 0.4813], ["Ta", 0.3666, 0.6192, 0.8307], ["Ta", 0.1315, 0.0504, 0.7834], ["O", 0.7148, 0.925, 0.8457], ["La", 0.3969, 0.5331, 0.5522], ["La", 0.6488, 0.2211, 0.2623], ["La", 0.1301, 0.3652, 0.3221], ["O", 0.7844, 0.9316, 0.4214], ["O", 0.0815, 0.0341, 0.4907], ["O", 0.7647, 0.467, 0.2931], ["O", 0.8591, 0.3012, 0.2316], ["La", 0.7153, 0.9813, 0.3317], ["La", 0.8391, 0.4639, 0.3869], ["H", 0.1735, 0.8189, 0.1954], ["H", 0.3364, 0.065, 0.2197], ["H", 0.8634, 0.7236, 0.1946], ["H", 0.9005, 0.1845, 0.2608], ["H", 0.236, 0.2827, 0.8368], ["H", 0.2611, 0.8128, 0.9002], ["H", 0.4678, 0.8368, 0.8892], ["H", 0.492, 0.6165, 0.9206]]}, "structure_after_r2scan": {"lattice_angstrom": [[11.0, 0.0, 0.0], [-5.5, 9.526, 0.0], [0.0, 0.0, 25.259]], "sites_fractional": [["Mo", 0.1624, 0.7151, 0.061], ["S", 0.8279, 0.3808, 0.9977], ["S", 0.8283, 0.3837, 0.1212], ["Mo", 0.3286, 0.0485, 0.0617], ["S", 0.9955, 0.7155, 0.9993], ["S", 0.9926, 0.7121, 0.1215], ["Mo", 0.1613, 0.2149, 0.0615], ["S", 0.8283, 0.8819, 0.9992], ["S", 0.8288, 0.8831, 0.1227], ["Mo", 0.3278, 0.5477, 0.0619], ["S", 0.9954, 0.215, 0.9991], ["S", 0.9947, 0.2167, 0.1232], ["Mo", 0.4973, 0.8831, 0.0623], ["S", 0.1628, 0.5492, 0.9991], ["S", 0.1599, 0.5475, 0.1232], ["Mo", 0.4942, 0.3816, 0.0613], ["S", 0.1624, 0.0486, 0.9995], ["S", 0.1608, 0.0477, 0.1236], ["Mo", 0.6621, 0.715, 0.0614], ["S", 0.3274, 0.3815, 0.9996], ["S", 0.3278, 0.381, 0.1236], ["Mo", 0.8288, 0.0495, 0.0612], ["S", 0.4949, 0.7158, 0.0007], ["S", 0.4959, 0.7145, 0.1239], ["Mo", 0.6624, 0.2156, 0.0607], ["S", 0.3318, 0.8831, 0.0007], ["S", 0.3295, 0.882, 0.1232], ["Mo", 0.8268, 0.5474, 0.0592], ["S", 0.4941, 0.2148, 0.9995], ["S", 0.4963, 0.2157, 0.1232], ["Mo", 0.995, 0.882, 0.061], ["S", 0.6594, 0.548, 0.9986], ["S", 0.6617, 0.5474, 0.1227], ["Mo", 0.9944, 0.382, 0.0605], ["S", 0.6617, 0.048, 0.9993], ["S", 0.6641, 0.0513, 0.1238], ["O", 0.382, 0.7607, 0.8726], ["La", 0.7161, 0.6972, 0.8299], ["O", 0.8366, 0.8072, 0.3352], ["O", 0.6397, 0.31, 0.4468], ["O", 0.9479, 0.3559, 0.494], ["Ta", 0.1343, 0.4664, 0.4642], ["O", 0.861, 0.6239, 0.877], ["O", 0.2226, 0.168, 0.8339], ["Ta", 0.036, 0.7325, 0.8502], ["La", 0.5107, 0.7361, 0.705], ["O", 0.14, 0.1048, 0.6184], ["O", 0.5083, 0.3518, 0.2464], ["Ta", 0.2041, 0.1416, 0.5424], ["O", 0.8401, 0.1924, 0.79], ["O", 0.6738, 0.5332, 0.3785], ["Ta", 0.7563, 0.9948, 0.7841], ["O", 0.0733, 0.7838, 0.5263], ["O", 0.4748, 0.1969, 0.3496], ["O", 0.157, 0.8531, 0.3416], ["O", 0.6931, 0.9207, 0.6499], ["O", 0.2033, 0.438, 0.8406], ["O", 0.3765, 0.2996, 0.5192], ["La", 0.5673, 0.1957, 0.5344], ["O", 0.9679, 0.5635, 0.6036], ["O", 0.3865, 0.3899, 0.3381], ["La", 0.0396, 0.3774, 0.7656], ["O", 0.709, 0.185, 0.3634], ["La", 0.2555, 0.7798, 0.5637], ["Ta", 0.5447, 0.1104, 0.4109], ["O", 0.4649, 0.9238, 0.3807], ["Ta", 0.747, 0.7271, 0.4053], ["O", 0.5837, 0.9433, 0.7559], ["O", 0.0913, 0.3059, 0.4198], ["O", 0.9758, 0.0547, 0.7649], ["O", 0.3936, 0.3102, 0.6483], ["O", 0.3175, 0.0562, 0.5664], ["O", 0.8438, 0.7289, 0.2322], ["La", 0.1657, 0.8616, 0.4378], ["O", 0.0498, 0.6115, 0.803], ["O", 0.9766, 0.8593, 0.8237], ["O", 0.9035, 0.7212, 0.4355], ["La", 0.8475, 0.723, 0.5312], ["O", 0.7724, 0.1457, 0.5636], ["La", 0.9967, 0.3611, 0.5896], ["O", 0.746, 0.5057, 0.6899], ["O", 0.6301, 0.6403, 0.469], ["La", 0.9925, 0.5262, 0.2505], ["Ta", 0.6552, 0.9487, 0.581], ["O", 0.8783, 0.7495, 0.6265], ["O", 0.6181, 0.0524, 0.4693], ["O", 0.2185, 0.5756, 0.2804], ["Ta", 0.2072, 0.2874, 0.6706], ["La", 0.9231, 0.9582, 0.6678], ["O", 0.3836, 0.0981, 0.446], ["O", 0.6439, 0.4829, 0.5673], ["O", 0.7475, 0.83, 0.7456], ["O", 0.3113, 0.8301, 0.6837], ["O", 0.8047, 0.9219, 0.5489], ["O", 0.2051, 0.8904, 0.7899], ["O", 0.1459, 0.7908, 0.2324], ["La", 0.6505, 0.5775, 0.2888], ["O", 0.2394, 0.4427, 0.6307], ["Ta", 0.1843, 0.7446, 0.7388], ["Ta", 0.594, 0.441, 0.6373], ["O", 0.5726, 0.9646, 0.2731], ["O", 0.9675, 0.4059, 0.328], ["O", 0.3378, 0.5217, 0.4614], ["La", 0.3339, 0.8213, 0.2971], ["O", 0.1717, 0.7952, 0.9043], ["O", 0.374, 0.0651, 0.2573], ["O", 0.5452, 0.5852, 0.6455], ["O", 0.4966, 0.6018, 0.7839], ["O", 0.2979, 0.6672, 0.7679], ["O", 0.0521, 0.568, 0.703], ["O", 0.0067, 0.219, 0.6708], ["O", 0.188, 0.1623, 0.2849], ["O", 0.5102, 0.7688, 0.5511], ["O", 0.5775, 0.7172, 0.3654], ["La", 0.4682, 0.3872, 0.4278], ["O", 0.5001, 0.9838, 0.5931], ["La", 0.0403, 0.9122, 0.2835], ["La", 0.9047, 0.1148, 0.4814], ["O", 0.5913, 0.2614, 0.6302], ["Ta", 0.9269, 0.6302, 0.6637], ["O", 0.2097, 0.0981, 0.7177], ["O", 0.1125, 0.2547, 0.5416], ["O", 0.2337, 0.3638, 0.7369], ["O", 0.042, 0.7949, 0.7082], ["O", 0.9234, 0.1168, 0.2886], ["O", 0.1894, 0.5412, 0.5389], ["O", 0.1044, 0.5834, 0.4215], ["Ta", 0.3798, 0.2402, 0.2973], ["La", 0.4974, 0.7828, 0.4493], ["La", 0.3786, 0.0754, 0.6551], ["O", 0.4987, 0.5967, 0.8841], ["O", 0.3196, 0.811, 0.4813], ["Ta", 0.3637, 0.6032, 0.8298], ["Ta", 0.1258, 0.0285, 0.7836], ["O", 0.7166, 0.9029, 0.8482], ["La", 0.399, 0.5204, 0.5551], ["La", 0.6628, 0.2167, 0.268], ["La", 0.137, 0.3547, 0.3249], ["O", 0.7769, 0.9143, 0.4269], ["O", 0.0884, 0.03, 0.4887], ["O", 0.7796, 0.469, 0.2951], ["O", 0.8537, 0.3041, 0.2196], ["La", 0.7157, 0.9635, 0.3352], ["La", 0.8457, 0.449, 0.389], ["H", 0.18, 0.8214, 0.197], ["H", 0.3507, 0.0586, 0.2202], ["H", 0.8559, 0.718, 0.195], ["H", 0.9067, 0.1582, 0.2572], ["H", 0.2298, 0.2593, 0.8379], ["H", 0.2606, 0.7963, 0.8965], ["H", 0.4756, 0.8416, 0.8742], ["H", 0.4946, 0.6294, 0.9193]]}, "definitions": "The barrier for holes is the channel's valence edge less the insulator's, and that for electrons is the insulator's conduction edge less the channel's. By our own rule, the glass's valence edge passes over one filled level for every 20 anions, which in oxides usually puts it 0.2 to 0.7 eV under the highest, and with nitrogen can put it further. Its conduction edge passes over up to as many empty levels that are spread over fewer than ten atoms.", "run_times": ["r²SCAN and HSE06 on the channel in our DFT code, 2 runs (3 to 12 atoms): 8 to 30 s each on 16 vCPUs (AMD EPYC, Intel Xeon).", "melt, quench and vibrations of the glass with PET-MAD, 6 runs (93 atoms): 707 to 1,874 s each on 4 vCPUs (AMD EPYC, Intel Xeon).", "r²SCAN relaxation of the glass in our DFT code, 6 runs (93 atoms): 169 to 746 s each on 16 vCPUs (AMD EPYC, Intel Xeon).", "levels of the glass in our DFT code, once with HSE06 and twice with dielectric-dependent PBE0, 6 runs (93 atoms): 213 to 417 s each on 16 vCPUs (AMD EPYC, Intel Xeon).", "melt and quench of the film with PET-MAD, 16 runs (116 atoms): 1,809 to 2,712 s each on 4 vCPUs (AMD EPYC).", "relaxation of the sheet on the film with PET-MAD and D3, 16 runs (152 atoms): 348 to 884 s each on 4 vCPUs (AMD EPYC).", "r²SCAN+rVV10 relaxation of the stack in our DFT code, 16 runs (152 atoms): 69 to 183 s each on 16 vCPUs (AMD EPYC, Intel Xeon)."]}